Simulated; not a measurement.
{"formula": "Zn4Ga3", "space_group": "Immm", "property": "plasma frequency and Fermi velocity", "method": {"name": "r²SCAN", "program": "The DFT code and BoltzTraP2 26.3.1", "known_error": "In our tests on 28 metals, its plasma frequencies missed the measured ones by 13% in the median and were mostly too high, most of all in the magnets Fe and FeSn, at 1.7 and 2.6 times the measured."}, "notes": ["BoltzTraP2 interpolated the bands from 14812 irreducible k-points. The sums over the Fermi surface are at 300 K, without spin–orbit coupling. The plasma frequency is Drude's, unscreened. All electrons are taken to have one mean free path λ, which isn't calculated. Correlations that make electrons heavier are left out."], "values": {"plasma_frequency_eV": 11.02, "rms_fermi_velocity_1e5_m_per_s": 15.2, "resistivity_times_mean_free_path_1e-16_ohm_m2": 6.54, "lowest_plasma_frequency_eV": 10.81, "highest_plasma_frequency_eV": 11.2, "resistivity_times_mean_free_path_along_best_axis_1e-16_ohm_m2": 6.28, "resistivity_times_mean_free_path_along_worst_axis_1e-16_ohm_m2": 6.79}, "structure": {"cell": {"a": 2.783, "b": 3.95, "c": 19.884}, "sites": [["Zn", "4i", 0, 0, 0.2839], ["Zn", "4i", 0, 0, 0.4273], ["Ga", "2a", 0, 0, 0], ["Ga", "4i", 0, 0, 0.145]], "relaxed_in": "r²SCAN", "starting_structure": "a calculated one from the Alexandria database"}, "ground_state": {"method": "r²SCAN", "program": "dft", "energy_above_hull_meV_per_atom": 90, "magnetic_order": "none"}, "notes_on_the_results": {"notes": ["The plasma frequency is 11.20 eV along a, 11.05 along c and 10.81 along b, with a root mean square of 11.02. On their own k-mesh, these sums have 0.31 states per eV and atom at the Fermi level.", "The resistivity times λ is 6.28 × 10⁻¹⁶ Ω m² along a, 6.55 along c and 6.79 along b, with a harmonic mean of 6.54."]}, "run_times": {"this_property": ["r²SCAN single point with band energies (7 atoms, 392 k-points, bands at 130 k-points): 15 s on 4 vCPUs (AMD EPYC).", "r²SCAN single point with band energies, 28 runs (7 atoms, 392 k-points): from 8 s (bands at 320 k-points) to 20 s (bands at 1,235 k-points) on 16 vCPUs (AMD EPYC), summing to 6.2 min.", "BoltzTraP2, band interpolation and Boltzmann transport, 4 runs (7 atoms, 8 bands): from 10 s (818 irreducible k-points) to 36 s (2,500 irreducible k-points) on 4 vCPUs (AMD EPYC), summing to 75 s.", "BoltzTraP2, band interpolation and Boltzmann transport, 2 runs (7 atoms, 8 bands): 3.2 min (6,951 irreducible k-points) and 15 min (14,812 irreducible k-points) on 32 vCPUs.", "Together these used 11 vCPU-hours."]}}